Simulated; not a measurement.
{"formula": "C20H19Br", "space_group": "Pc", "property": "relaxed structure and formation energy", "method": {"name": "r²SCAN+rVV10", "program": "dft", "known_error": "On molecular and organic crystals with hydrogen in our tests, none with a Hubbard U, it put 14 formation energies 0.1 eV per atom below their measured enthalpies, and made volumes 5% too small, on average. Its competing phases and elements may have used any of our builds. Put on one zero, their energies agreed within 0.13 meV per atom in nine of ten, but about one magnetic run in fifty ended in another state."}, "notes": ["The hull is built from a list of measured and predicted phases of these elements, in the same method. Most of those were relaxed by a learned potential and then loosely by DFT, which in a few left the potential's cell as it was.", "The formation energy leaves out zero-point energy, which matters with so much hydrogen.", "The cohesive energy is relative to free atoms, and not to free molecules.", "An organic compound can lie far above the hull and still keep, since its bonds change only over high barriers.", "The groups are judged by their atoms' distances, and leave out bonds to metals.", "A label such as C1 counts that element's sites, in the structure's order.", "The formation energy is relative to graphite, H₂ molecules and solid Br₂.", "Our list of phases has no other structure of this formula, so none was compared.", "In a crystal of molecules, the gap in r²SCAN+rVV10 was typically 35 to 45% narrower than by G₀W₀ in our tests."], "structure": {"cell": {"a": 5.882, "b": 15.719, "c": 9.314, "beta": 120.54}, "sites": [["C", "2a", 0, 0.0184, 0], ["C", "2a", -0.0049, 0.2654, 0.4173], ["C", "2a", 0.1017, 0.0976, 0.9531], ["C", "2a", 0.1904, 0.1325, 0.5705], ["C", "2a", 0.2082, 0.0475, 0.5867], ["C", "2a", 0.3156, 0.4384, 0.6739], ["C", "2a", 0.3417, 0.3865, 0.8021], ["C", "2a", 0.4754, 0.4276, 0.6056], ["C", "2a", 0.4873, 0.2133, 0.3196], ["C", "2a", 0.5257, 0.3209, 0.8594], ["C", "2a", 0.5267, 0.2912, 0.2647], ["C", "2a", 0.6584, 0.362, 0.6644], ["C", "2a", 0.6862, 0.3061, 0.7902], ["C", "2a", 0.6991, 0.1607, 0.4201], ["C", "2a", 0.7711, 0.1425, 0.0227], ["C", "2a", 0.7827, 0.3177, 0.3161], ["C", "2a", 0.872, 0.236, 0.8344], ["C", "2a", 0.8935, 0.0572, 0.1066], ["C", "2a", 0.9105, 0.1673, 0.9303], ["C", "2a", 0.9577, 0.1849, 0.4675], ["H", "2a", 0.0579, 0.0676, 0.2337], ["H", "2a", 0.1216, 0.0886, 0.8437], ["H", "2a", 0.1943, 0.2864, 0.458], ["H", "2a", 0.2177, 0.3961, 0.8558], ["H", "2a", 0.2985, 0.1132, 0.0584], ["H", "2a", 0.2894, 0.1939, 0.2855], ["H", "2a", 0.3735, 0.1682, 0.6394], ["H", "2a", 0.4033, 0.0217, 0.6735], ["H", "2a", 0.3596, 0.3315, 0.186], ["H", "2a", 0.4553, 0.4684, 0.5061], ["H", "2a", 0.5411, 0.2814, 0.9589], ["H", "2a", 0.5591, 0.1359, 0.9338], ["H", "2a", 0.6635, 0.1021, 0.4666], ["H", "2a", 0.7532, 0.0153, 0.1158], ["H", "2a", 0.7794, 0.3524, 0.6086], ["H", "2a", 0.7906, 0.1902, 0.1137], ["H", "2a", 0.8173, 0.3794, 0.2783], ["H", "2a", 0.8338, 0.0083, 0.3865], ["H", "2a", 0.9873, 0.2387, 0.7729], ["Br", "2a", 0.0464, 0.477, 0.0841]], "relaxed_in": "r²SCAN+rVV10", "before_relaxation": {"source": "a measured one from the Crystallography Open Database", "space_group": "Pc", "cell": {"a": 6.012, "b": 15.806, "c": 9.58, "beta": 120.09}, "sites": [["C", "2a", 0, 0.0205, 0], ["C", "2a", 0.004, 0.2631, 0.4217], ["C", "2a", 0.1012, 0.0983, 0.9548], ["C", "2a", 0.1881, 0.1298, 0.5715], ["C", "2a", 0.2027, 0.0467, 0.5857], ["C", "2a", 0.333, 0.4376, 0.6798], ["C", "2a", 0.3577, 0.3877, 0.8037], ["C", "2a", 0.4872, 0.4261, 0.6123], ["C", "2a", 0.508, 0.2159, 0.3231], ["C", "2a", 0.5347, 0.3224, 0.8611], ["C", "2a", 0.5505, 0.2908, 0.2721], ["C", "2a", 0.6647, 0.3609, 0.6694], ["C", "2a", 0.6942, 0.3067, 0.7912], ["C", "2a", 0.7079, 0.1616, 0.4216], ["C", "2a", 0.7773, 0.1445, 0.0239], ["C", "2a", 0.8027, 0.3158, 0.3228], ["C", "2a", 0.8739, 0.2359, 0.8378], ["C", "2a", 0.8957, 0.0593, 0.104], ["C", "2a", 0.9127, 0.1683, 0.93], ["C", "2a", 0.9601, 0.1841, 0.4682], ["H", "2a", 0.0336, 0.0676, 0.2142], ["H", "2a", 0.1067, 0.0882, 0.8567], ["H", "2a", 0.1719, 0.2806, 0.458], ["H", "2a", 0.2551, 0.3977, 0.8492], ["H", "2a", 0.2727, 0.1127, 0.0407], ["H", "2a", 0.34, 0.2002, 0.2912], ["H", "2a", 0.3413, 0.1588, 0.6347], ["H", "2a", 0.3641, 0.0261, 0.6606], ["H", "2a", 0.4132, 0.3253, 0.204], ["H", "2a", 0.4718, 0.4614, 0.5302], ["H", "2a", 0.5508, 0.2885, 0.9451], ["H", "2a", 0.5935, 0.139, 0.9517], ["H", "2a", 0.6739, 0.1107, 0.4561], ["H", "2a", 0.7668, 0.0228, 0.1049], ["H", "2a", 0.7687, 0.3531, 0.6242], ["H", "2a", 0.8078, 0.187, 0.1046], ["H", "2a", 0.8346, 0.3676, 0.2901], ["H", "2a", 0.8567, 0.0038, 0.402], ["H", "2a", 0.9821, 0.2386, 0.7947], ["Br", "2a", 0.07, 0.4773, 0.0903]]}}, "values": {"formation_energy_eV_per_atom": -0.006, "energy_above_hull_meV_per_atom": 152, "cohesive_energy_eV_per_atom": 5.01, "band_gap_eV": 3.1, "gap_is_direct": false, "least_direct_gap_eV": 3.12, "density_g_per_cm3": 1.52, "volume_Å3_per_atom": 9.27, "magnetic_order": "none", "covalent_groups_of_non_metals_per_formula_unit": {"C20H19Br": 1}, "dimensions_of_bonding": 0, "is_polar": true, "nearest_neighbours_Å": {"C–H": 1.08, "C–C": 1.34, "C–Br": 1.91}, "neighbours": {"C1": "1 H at 1.09 Å and 3 C (1 at 1.49 and 2 at 1.54 Å)", "C2, C4, C5, C7, C8, C9, C10, C11, C12, C14, C16 and C17": "1 H at 1.08 to 1.09 Å and 2 C at 1.34 to 1.49 Å (C–C–C 119 to 130°)", "C3, C15 and C18": "2 H at 1.09 to 1.10 Å (106 to 107° apart) and 2 C at 1.51 to 1.54 Å (C–C–C 105°)", "C6": "2 C at 1.39 Å (121° apart) and 1 Br at 1.91 Å", "C13 and C20": "3 C at 1.40 to 1.46 Å", "C19": "3 C (1 at 1.35 and 2 at 1.51 Å)", "H1, H2, H3, H4, H5, H6, H7, H8, H9, H10, H11, H12, H13, H14, H15, H16, H17, H18 and H19": "1 C at 1.08 to 1.10 Å", "Br": "1 C at 1.91 Å"}, "lowest_mixture_of_other_formulas": [{"formula": "CH4", "space_group": "I-43m", "share_of_atoms": 0.562, "formation_energy_eV_per_atom": -0.258, "structure_is_from": "the Materials Project"}, {"formula": "C", "share_of_atoms": 0.388}, {"formula": "HBr", "space_group": "Cmc2_1", "share_of_atoms": 0.05, "formation_energy_eV_per_atom": -0.264, "structure_is_from": "the Materials Project"}], "energy_above_that_mixture_meV_per_atom": 152}, "measured": ["Measured at 291 K: a = 6.012 Å, b = 15.806 Å, c = 9.580 Å and β = 120.09° (Chem.Commun., 2015; COD 7117097). The relaxed volume is 5.8% smaller. In the measured cell, the relaxed fractional coordinates put every atom but H within 0.08 Å of its measured place, and every H within 0.27 Å. A measured place of H is often rough, above all where it was found with X-rays, which hardly see H and put it too near the atom that it is bonded to."], "notes_on_the_results": {"notes": ["DFT reaches this structure both by itself and after a learned potential has taken the relaxation's first steps. No distortion of lower symmetry was looked for, except any that an order of spins or orbitals brings, so the crystal may be unstable against one.", "Its volume ends 6% smaller than in the measured structure from which it began. The calculation leaves out thermal and zero-point expansion.", "The strongest bonds, judged by their lengths, form separate C₂₀H₁₉Br groups, and the shortest contact between those is H–H at 2.32 Å. Between atoms other than H it is C–C at 3.48 Å.", "No moments survive from a start with parallel spins.", "The band gap is indirect, from a point near k = (0.01, 0, −0.42) to Γ. The least direct gap lies at Γ. Here k is in the reciprocal axes of the conventional cell."]}, "run_times": {"relaxation_and_ground_state": ["The learned potential PET-MAD, first guess at the structure, which DFT may not use (80 atoms): 60 s on 4 vCPUs (AMD EPYC).", "r²SCAN+rVV10 single point, 2 runs (80 atoms, 12 k-points, spin-polarised): 20 to 23 s each on 16 vCPUs (AMD EPYC).", "r²SCAN+rVV10 relaxation, 3 runs (80 atoms): from 31 s (56 k-points, 2 steps) to 39 s (12 k-points, 11 steps) on 16 vCPUs (AMD EPYC), summing to 1.7 min.", "r²SCAN+rVV10 single point with band energies, 3 runs (80 atoms, 12 k-points): from 14 s (bands at 10 k-points) to 44 s (bands at 46 k-points) on 16 vCPUs (AMD EPYC), summing to 84 s.", "Together these used 66 vCPU-minutes."]}}